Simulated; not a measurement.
{"formula": "CoPd", "space_group": "Cmcm", "property": "dilute substitutional solute", "of": {"solute": "Cu"}, "method": {"name": "r²SCAN supercell, relaxed in a fixed cell and corrected for its strain", "program": "dft", "known_error": "In pure non-magnetic metals, plain r²SCAN missed 22 measured heats of solution by 0.13 eV on average and up to 0.5, 32 changes of volume by 0.6 Å³ and up to 3.8, with transition metals' the worst, and 18 bindings with a vacancy by 0.07 eV and up to 0.2, and all three heats at saturation were 0.3 to 0.7 eV too high; no compound was checked; no magnet was checked in this functional."}, "notes": ["One atom of Cu took the place of one of Co or Pd in a ferromagnetic supercell of 64 atoms that repeats every 9.7 Å, and the atoms were relaxed in the fixed cell. Each of two unlike sites was calculated.", "The remaining notes are on the crystal's structure and ground state.", "r²SCAN puts the magnetic metals Cr, Fe and Co too low in energy beside many of their compounds, so one that has been made can seem unstable, most of all where that element is among its competing phases.", "r²SCAN can give a metal moments that are too large, or that the real one lacks, and can choose the wrong order."], "values": {"replaces": "Co", "heat_of_solution_from_its_element_eV": 0.03, "chemical_potential_of_the_replaced_atom_for_that_heat_from_its_element_eV": 0.0, "heat_of_solution_at_saturation_eV": 0.24, "change_of_volume_Å3_per_solute_atom": 1.0}, "structure": {"cell": {"a": 2.652, "b": 9.784, "c": 4.045}, "sites": [["Co", "4c", 0, 0.0635, 0.25], ["Pd", "4c", 0, 0.3282, 0.25]], "relaxed_in": "r²SCAN", "starting_structure": "a calculated one from the Alexandria database"}, "ground_state": {"method": "r²SCAN", "program": "dft", "energy_above_hull_meV_per_atom": 50, "magnetic_order": "ferromagnetic"}, "notes_on_the_results": {"notes": ["Its heat of solution on Co is 0.03 eV, counted from fcc Cu (space group Fm-3m). By these energies the host lies above a mixture of other phases, and so can't grow in equilibrium. The conditions that those would set stand in for its growth, with a chemical potential, counted from the element at 0 K, of 0.00 eV for Co. The heat would be 0.31 eV on Pd. At saturation the heat on Co is 0.24 eV, with chemical potentials, counted from the elements at 0 K, of −0.21 eV for Cu and 0.00 eV for Co, in equilibrium with elemental Co, solid CoPd₂ from Alexandria and solid PdCu from the Materials Project. That heat depends on how stable solid CoPd₂ really is, for which only a predicted structure was used. The higher the heat at saturation, the less dissolves. The host lies 50 meV per atom above its competing phases of other formulas, and is taken as level with them for the chemical potentials, which is a convention: setting them by the host and some of those phases could move a heat by many times that much.", "With the Cu on Co, relaxing moves the nearest atoms: 4 Co by 0.05 Å outwards on average; 7 Pd by under 0.01 Å on average. The Cu ends 0.05 Å off the site, and as nearest neighbours has 4 Co at 2.43 to 2.74 Å and 7 Pd at 2.59 to 2.68 Å. By the cell's stress and the host's bulk modulus, each atom of Cu would swell the crystal by 1.0 Å³, or 7% of a mean atom's volume. The solute is set against the supercell relaxed without it, which lies 0.06 eV under the undistorted crystal. The Cu has next to no moment. It changes the crystal's net moment by −2.67 μB.", "On Pd the Cu would change the volume by −2.8 Å³, and has 7 Co at 2.55 to 2.66 Å and 6 Pd at 2.60 to 2.81 Å.", "No site between the atoms was calculated. Each cell was relaxed again after the Cu had been pushed 0.3 Å off its place, so that no symmetry could hold it. That gained no more than 0.02 eV. A lower form may still have been missed. Zero-point motion and the entropy of vibrations are left out."]}, "run_times": {"this_property": ["Choice of a supercell: 3 s on 16 vCPUs (AMD EPYC).", "r²SCAN single point (4 atoms, 2,880 k-points, spin-polarised): 48 s on 16 vCPUs (AMD EPYC).", "r²SCAN single point, 10 runs (spin-polarised): from 46 s (4 atoms, 2,880 k-points) to 11 min (64 atoms, 180 k-points) on 16 vCPUs (AMD EPYC), summing to 51 min.", "r²SCAN relaxation in a fixed cell, 6 runs (64 atoms, 3×3×3 k-mesh, spin-polarised): from 3.2 min (4 steps) to 14 min (11 steps) on 16 vCPUs (AMD EPYC), summing to 42 min.", "Together these used 25 vCPU-hours.", "Its runs, timed or not, include those on the perfect crystal, but not any shared ones behind its elements' energies and its competing phases."]}}